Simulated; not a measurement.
{"material": "amorphous Si₃N₄", "defect": "interstitial N", "method": "These results are calculated by density functional theory, in the hybrid HSE06 unless a key names another functional. The film is modelled by 6 periodic cells, with no surface, which were chosen from 32 for a low energy, a wide gap and few dangling bonds. First learned NEP potentials quenched them from the melt at about 20 K/ps and a chosen density, with springs against gas molecules, and the learned PET-MAD-S 1.6 annealed those. r²SCAN then aged each by keeping whichever of over 100 local disturbances lowered it, and r²SCAN+rVV10 relaxed it to zero stress. Plain r²SCAN then relaxed its atoms once more. Each site is a random hollow of a cell. The film only relaxes about the defect, and isn't melted or annealed with it. The search can move the defect by a bond or more, and to another place at each charge. Our plane-wave PAW DFT code relaxed each charge at fixed volume and spin, first in r²SCAN (500 eV) from distorted starts and from the neighbouring charges' structures, and then in HSE06 (450 eV) from the best of those, at Γ. Spin–orbit coupling and zero-point motion are left out. Charged cells have Kumagai and Oba's correction, and vertical levels that of Gake et al., both in our own code, with the film's dielectric constants from perturbation theory in r²SCAN, at Γ in one to three of its cells.", "known_error": "In our tests, mostly on vacancies, H and main-group guests in oxides and nitrides, a site's thermodynamic level in HSE06 moved by 0.05 eV in VASP at the same structures (root mean square), by 0.2 in a cell four times as large, and by 0.2 with 60% more starts, which moved a mean of six sites by 0.1. Most hardly moved, and a few by 1 eV or more. Those starts moved HSE06's vertical levels by 0.4 eV, and formation energies in both HSE06 and r²SCAN by 0.2, apart from two sites in Si₃N₄. Where we compared them, HSE06's gaps of such cells lay from about 1.5 eV under measured ones (SiO₂ and AlN) to about 1 over (Nb₂O₅), so whether a level near an edge is in a real film's gap isn't settled.", "check_against_measurements": "We found no measured level of an identified defect in an amorphous nitride. In HSE06, eleven vertical levels in amorphous oxides were 0.9 eV from measured absorption, photoemission and detrapping energies (root mean square), which misses our bar of 0.6, though an absorption also has the attraction that these leave out. The error in a change was 1.2 eV, against 2.1 for predicting none. HSE06's thermodynamic levels in two silicate glasses failed against redox potentials in melts: under 80% of pairs were in order, and changes were worse than predicting none. A melt compensates each charge and these cells don't, and the errors follow the defect's charge, by about 1 eV for each unit.", "definitions": "A level is the Fermi level at which two relaxed charges are equal in energy, whatever barrier lies between them. A vertical level keeps the atoms of its first charge, and has no attraction between electron and hole. Each method's edges are its own highest filled and lowest empty levels of the same cell with nothing added. They can be tail states, and they and the film's own traps can lie on the miscoordinated atoms that a fast quench leaves. U is the level at which a charge gains an electron less that at which it loses one. It is given only at sites where every carrier is on or beside the defect, so its mean needn't be the difference of the mean levels. A carrier counts as spread if under about half of it lies in a sphere of 15 atoms' volume. So small a cell can't hold a shallow, hydrogen-like state. A state with no unpaired electron is spin-restricted. Each method has its own state of each charge, which is the lowest that it found, except that one with a spread carrier has to be 0.7 eV lower to count, and one with a carrier trapped elsewhere 0.5 eV. Charges that weren't tried can be lower, as the film itself can trap further carriers. A bond is any contact within 0.45 Å of the covalent radii's sum that no third atom bridges at over 80°. Formation energies have the Fermi level at the method's own valence edge, and exchange atoms with N₂ molecules. They leave out what the glass itself gained, where undoing the defect shows a gain. An atom's spin or share is that in its Voronoi cell.", "charges_tried": ["+1", "0", "−1", "−2", "−3"], "site": "6 of 6", "place_angstrom": [4.67, 6.79, 7.87], "the_host_cells_atoms_by_number_of_bonds_in_r2scan": {"N": {"2": 1, "3": 60, "4": 3}, "Si": {"4": 46, "5": 2}}, "structure_before_relaxing_made_from_the_r2scan_host": {"lattice_angstrom": [[10.866, -0.088, 0.295], [-0.088, 10.494, 0.04], [0.295, 0.04, 10.724]], "positions_angstrom": {"N1": [0.56, 8.47, 8.02], "N2": [6.77, 1.31, 4.65], "N3": [5.46, 4.02, 6.15], "N4": [11.08, 0.32, 6.67], "N5": [6.6, 5.44, 7.87], "N6": [0.58, 2.93, 6.94], "N7": [1.44, 10.17, 0.39], "N8": [7.88, 6.0, 10.3], "N9": [8.5, 2.17, 2.71], "N10": [9.16, 0.1, 4.57], "N11": [7.4, 5.54, 5.11], "N12": [8.8, 4.0, 6.97], "N13": [10.14, 1.67, 0.5], "N14": [2.56, 9.46, 6.2], "N15": [0.53, 8.18, 5.36], "N16": [10.78, 8.97, 2.85], "N17": [2.85, 3.93, 5.92], "N18": [7.27, 5.29, 2.46], "N19": [3.77, 9.6, 8.88], "N20": [6.74, 8.08, 8.52], "N21": [9.9, 2.83, 4.82], "N22": [2.49, 5.02, 10.79], "N23": [3.82, 8.86, 0.98], "N24": [2.73, 0.16, 2.77], "N25": [8.17, 10.1, 2.03], "N26": [4.64, 6.51, 2.17], "N27": [5.17, 9.72, 3.69], "N28": [9.37, 2.07, 8.68], "N29": [5.74, 4.02, 1.01], "N30": [5.74, 1.39, 2.04], "N31": [5.2, 10.49, 7.02], "N32": [3.22, 2.82, 1.86], "N33": [2.08, 2.42, 10.16], "N34": [2.97, 1.57, 7.5], "N35": [4.16, 4.04, 8.75], "N36": [0.48, 3.46, 2.01], "N37": [10.99, 0.88, 2.86], "N38": [0.36, 0.39, 8.91], "N39": [8.87, 3.8, 0.54], "N40": [10.94, 6.4, 10.22], "N41": [3.0, 8.14, 3.52], "N42": [2.31, 6.0, 8.01], "N43": [2.71, 6.46, 5.18], "N44": [4.73, 4.79, 3.91], "N45": [5.19, 7.09, 4.96], "N46": [8.89, 6.88, 6.83], "N47": [2.33, 7.55, 10.11], "N48": [9.02, 7.32, 1.6], "N49": [9.65, 6.61, 4.09], "N50": [7.03, 9.1, 5.88], "N51": [7.68, 1.71, 10.8], "N52": [6.64, 2.66, 8.36], "N53": [9.05, 9.47, 7.54], "N54": [0.88, 6.53, 1.98], "N55": [0.31, 5.39, 5.89], "N56": [9.08, 8.6, 9.98], "N57": [6.46, 8.27, 0.68], "N58": [6.57, 10.36, 9.38], "N59": [4.82, 1.87, 10.21], "N60": [4.96, 6.52, 9.99], "N61": [7.26, 7.85, 3.43], "N62": [4.25, 1.96, 4.33], "N63": [1.7, 2.18, 4.42], "N64": [8.2, 1.24, 6.52], "Si65": [0.89, 9.34, 6.56], "Si66": [2.95, 9.13, 10.43], "Si67": [10.32, 6.74, 5.67], "Si68": [1.88, 3.47, 0.88], "Si69": [6.73, 0.32, 6.06], "Si70": [2.07, 5.41, 6.33], "Si71": [3.76, 9.37, 2.68], "Si72": [5.75, 5.49, 5.22], "Si73": [10.85, 1.45, 8.01], "Si74": [4.27, 3.53, 5.05], "Si75": [6.41, 1.53, 9.67], "Si76": [9.79, 2.87, 1.7], "Si77": [5.62, 3.99, 7.84], "Si78": [1.17, 6.35, 0.41], "Si79": [3.48, 2.45, 9.13], "Si80": [1.11, 10.22, 2.11], "Si81": [9.62, 10.22, 3.07], "Si82": [3.46, 5.54, 9.41], "Si83": [9.39, 6.96, 10.65], "Si84": [1.24, 7.14, 8.8], "Si85": [5.44, 9.52, 8.44], "Si86": [6.53, 6.42, 9.26], "Si87": [8.01, 6.3, 3.68], "Si88": [8.48, 1.75, 4.43], "Si89": [5.54, 5.07, 2.37], "Si90": [2.92, 1.78, 3.28], "Si91": [7.44, 4.7, 0.83], "Si92": [7.69, 8.43, 1.91], "Si93": [6.12, 8.46, 4.52], "Si94": [4.84, 7.47, 0.77], "Si95": [11.19, 2.34, 3.77], "Si96": [7.95, 5.44, 6.74], "Si97": [9.18, 2.37, 10.31], "Si98": [10.43, 7.3, 2.68], "Si99": [4.79, 2.54, 1.08], "Si100": [10.35, 3.78, 6.24], "Si101": [3.87, 6.66, 3.83], "Si102": [8.17, 2.56, 7.61], "Si103": [7.41, 8.99, 9.97], "Si104": [7.93, 8.29, 7.11], "Si105": [7.45, 1.14, 1.7], "Si106": [10.16, 9.35, 8.9], "Si107": [2.25, 8.09, 5.03], "Si108": [3.48, 10.44, 7.3], "Si109": [5.49, 0.96, 3.66], "Si110": [2.04, 2.47, 6.17], "Si111": [0.99, 1.05, 10.33], "Si112": [9.46, 0.06, 6.2], "N113": [4.67, 6.79, 7.87]}}, "gap_in_hse06_ev": 3.91, "gap_in_r2scan_ev": 3.02, "levels": [{"charges": "+1/0", "above_valence_edge_in_hse06_ev": 1.0, "below_conduction_edge_in_hse06_ev": 2.92, "above_valence_edge_in_r2scan_ev": 0.31}, {"charges": "0/−1", "above_valence_edge_in_hse06_ev": 1.63, "below_conduction_edge_in_hse06_ev": 2.28, "above_valence_edge_in_r2scan_ev": 1.11}, {"charges": "−1/−2", "above_valence_edge_in_hse06_ev": 3.6, "below_conduction_edge_in_hse06_ev": 0.31, "above_valence_edge_in_r2scan_ev": 2.58}, {"charges": "−2/−3", "above_valence_edge_in_hse06_ev": 2.06, "below_conduction_edge_in_hse06_ev": 1.85, "above_valence_edge_in_r2scan_ev": 1.65}, {"charges": "−1/−3", "above_valence_edge_in_hse06_ev": 2.83, "below_conduction_edge_in_hse06_ev": 1.08, "above_valence_edge_in_r2scan_ev": 2.12}], "vertical_levels": [{"from_charge": "0", "to_charge": "+1", "above_valence_edge_in_hse06_ev": -0.24, "below_conduction_edge_in_hse06_ev": 4.16, "notes_on_hse06": ["Here it lies within the valence band."]}, {"from_charge": "0", "to_charge": "−1", "above_valence_edge_in_hse06_ev": 3.78, "below_conduction_edge_in_hse06_ev": 0.13}, {"from_charge": "−2", "to_charge": "−3", "above_valence_edge_in_hse06_ev": 3.39, "below_conduction_edge_in_hse06_ev": 0.52}, {"from_charge": "−3", "to_charge": "−2", "above_valence_edge_in_hse06_ev": 0.77, "below_conduction_edge_in_hse06_ev": 3.14}], "u_by_charge_in_hse06_ev": {"0": 0.63, "−1": 1.98, "−2": -1.54}, "states_in_hse06": [{"charge": "+1", "unpaired_electrons": 0, "carriers": "on or beside the defect", "lowest_of_the_charges_tried_at_fermi_levels": "below 1.00 eV", "formation_energy_in_hse06_ev": 1.18, "formation_energy_in_r2scan_ev": 1.76, "correction_included_in_hse06_ev": 0.28, "bonds_of_the_added_N": "N at 1.45, N at 1.51, Si at 1.76 Å", "N_atoms_that_moved_over_1.2_angstrom_and_may_have_moved_the_defect": 1, "new_bonds_between_anions": ["N47–N113 at 1.51 Å", "N60–N113 at 1.45 Å"], "other_minima": [{"uncorrected_energy_over_this_in_hse06_ev": 0.05, "unpaired_electrons": 0}], "unpaired_electrons_tried_in_either_method": [0, 2], "starts": {"HSE06": 2, "r²SCAN": 23}, "largest_force_ev_per_angstrom": 0.043, "relaxed_positions_of_atoms_that_moved_over_0.15_angstrom": {"N22": [2.32, 4.87, 10.69], "N35": [4.08, 3.89, 8.67], "N40": [11.01, 6.54, 10.29], "N42": [1.96, 5.78, 7.92], "N47": [2.62, 7.42, 9.97], "N55": [0.24, 5.33, 5.75], "N60": [5.07, 6.79, 10.13], "Si70": [1.95, 5.34, 6.21], "Si79": [3.48, 2.29, 9.12], "Si82": [3.06, 5.16, 9.13], "Si94": [4.95, 7.61, 0.91], "N113": [3.83, 6.73, 9.39]}}, {"charge": "0", "unpaired_electrons": 1, "carriers": "on or beside the defect", "lowest_of_the_charges_tried_at_fermi_levels": "above 1.00 eV and below 1.63 eV", "formation_energy_in_hse06_ev": 2.18, "formation_energy_in_r2scan_ev": 2.07, "bonds_of_the_added_N": "N at 1.37, Si at 1.75 Å", "N_atoms_that_moved_over_1.2_angstrom_and_may_have_moved_the_defect": 1, "new_bonds_between_anions": ["N42–N113 at 1.37 Å"], "atoms_with_most_spin": [{"atom": "N113", "spin": 0.68}, {"atom": "N42", "spin": 0.19, "from_the_added_atom_angstrom": 1.4, "bonds": "N at 1.37, Si at 1.76, Si at 1.76 Å"}], "other_minima": [{"uncorrected_energy_over_this_in_hse06_ev": 1.89, "unpaired_electrons": 1, "carriers": "some trapped elsewhere in the film"}], "unpaired_electrons_tried_in_either_method": [1, 3], "starts": {"HSE06": 2, "r²SCAN": 23}, "largest_force_ev_per_angstrom": 0.01, "relaxed_positions_of_atoms_that_moved_over_0.15_angstrom": {"N35": [4.24, 3.96, 8.88], "N42": [2.04, 6.15, 7.68], "N43": [2.63, 6.44, 5.0], "N55": [0.22, 5.35, 5.74], "N60": [5.11, 6.48, 10.15], "Si70": [1.94, 5.41, 6.09], "Si82": [3.73, 5.5, 9.61], "N113": [3.37, 6.12, 8.02]}}, {"charge": "−1", "unpaired_electrons": 0, "carriers": "on or beside the defect", "lowest_of_the_charges_tried_at_fermi_levels": "above 1.63 eV and below 2.83 eV", "formation_energy_in_hse06_ev": 3.81, "formation_energy_in_r2scan_ev": 3.18, "correction_included_in_hse06_ev": 0.1, "bonds_of_the_added_N": "N at 1.44, Si at 1.74, Si at 1.79 Å", "N_atoms_that_moved_over_1.2_angstrom_and_may_have_moved_the_defect": 2, "new_bonds_between_anions": ["N60–N113 at 1.44 Å"], "other_minima": [{"uncorrected_energy_over_this_in_hse06_ev": 0.22, "unpaired_electrons": 0}], "unpaired_electrons_tried_in_either_method": [0, 2], "starts": {"HSE06": 3, "r²SCAN": 29}, "largest_force_ev_per_angstrom": 0.011, "relaxed_positions_of_atoms_that_moved_over_0.15_angstrom": {"N5": [6.71, 5.31, 7.79], "N19": [3.59, 9.79, 8.96], "N20": [6.9, 7.97, 8.49], "N23": [3.82, 9.14, 1.13], "N24": [2.67, 0.22, 2.91], "N26": [4.65, 6.65, 2.09], "N31": [5.19, 10.3, 7.13], "N57": [6.58, 8.39, 0.77], "N58": [6.47, 10.24, 9.45], "N60": [4.88, 7.78, 9.92], "Si71": [3.72, 9.48, 2.8], "Si82": [3.4, 5.43, 9.23], "Si85": [5.24, 9.25, 8.71], "Si86": [6.59, 6.34, 9.12], "Si94": [4.93, 7.87, 0.88], "N113": [4.89, 6.41, 9.45]}}, {"charge": "−2", "unpaired_electrons": 1, "carriers": "on or beside the defect", "formation_energy_in_hse06_ev": 7.41, "formation_energy_in_r2scan_ev": 5.76, "correction_included_in_hse06_ev": 0.63, "bonds_of_the_added_N": "Si at 1.69, Si at 1.72 Å", "atoms_with_most_spin": [{"atom": "N113", "spin": 0.72}, {"atom": "N20", "spin": 0.18, "from_the_added_atom_angstrom": 2.3, "bonds": "Si at 1.69, Si at 1.70, Si at 1.71 Å"}], "other_minima": [{"uncorrected_energy_over_this_in_hse06_ev": 0.23, "unpaired_electrons": 1}, {"uncorrected_energy_over_this_in_hse06_ev": 0.75, "unpaired_electrons": 1}], "unpaired_electrons_tried_in_either_method": [1], "starts": {"HSE06": 3, "r²SCAN": 23}, "largest_force_ev_per_angstrom": 0.014, "relaxed_positions_of_atoms_that_moved_over_0.15_angstrom": {"N8": [8.07, 5.94, 10.38], "N19": [3.57, 9.9, 8.92], "N20": [7.24, 7.86, 8.58], "N31": [5.1, 10.66, 7.01], "N39": [8.83, 3.64, 0.57], "N51": [7.67, 1.53, 10.76], "N56": [9.17, 8.69, 10.11], "N58": [6.46, 10.21, 9.3], "Si85": [5.19, 9.52, 8.36], "Si86": [5.95, 6.77, 8.7], "Si108": [3.38, 10.56, 7.27], "N113": [5.03, 7.93, 7.82]}}, {"charge": "−3", "unpaired_electrons": 0, "lowest_of_the_charges_tried_at_fermi_levels": "above 2.83 eV", "formation_energy_in_hse06_ev": 9.47, "formation_energy_in_r2scan_ev": 7.41, "correction_included_in_hse06_ev": 1.43, "bonds_of_the_added_N": "Si at 1.73, Si at 1.75, Si at 1.87 Å", "N_atoms_that_moved_over_1.2_angstrom_and_may_have_moved_the_defect": 2, "unpaired_electrons_tried_in_either_method": [0], "starts": {"HSE06": 3, "r²SCAN": 13}, "largest_force_ev_per_angstrom": 0.023, "relaxed_positions_of_atoms_that_moved_over_0.15_angstrom": {"N3": [5.34, 4.22, 6.2], "N5": [6.85, 5.41, 7.66], "N19": [3.49, 10.38, 9.03], "N20": [6.98, 7.91, 8.53], "N22": [2.45, 4.93, 10.68], "N23": [3.8, 9.18, 1.24], "N24": [2.65, 0.23, 2.97], "N26": [4.68, 6.69, 2.02], "N27": [5.17, 9.83, 3.83], "N31": [5.12, 10.44, 7.14], "N33": [2.07, 2.25, 10.17], "N34": [2.75, 1.5, 7.23], "N35": [3.91, 3.54, 8.54], "N44": [4.73, 4.94, 3.85], "N46": [8.97, 6.88, 6.67], "N47": [2.23, 7.67, 10.13], "N57": [6.57, 8.43, 0.69], "N60": [4.7, 8.37, 9.83], "N64": [8.15, 1.2, 6.68], "Si69": [6.68, 0.29, 6.21], "Si71": [3.72, 9.5, 2.89], "Si74": [4.24, 3.68, 5.04], "Si77": [5.52, 4.19, 7.99], "Si79": [3.46, 1.98, 9.13], "Si82": [3.37, 5.06, 9.16], "Si85": [5.13, 9.66, 8.81], "Si86": [6.6, 6.3, 9.05], "Si89": [5.54, 5.24, 2.28], "Si94": [4.9, 7.99, 0.77], "Si96": [8.07, 5.42, 6.57], "N113": [5.04, 5.56, 9.16]}}]}